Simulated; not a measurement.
{"formula": "BaZn2In2", "space_group": "P4/nmm", "property": "electric field gradients and quadrupole couplings", "method": {"name": "r²SCAN", "program": "dft", "known_error": "In our tests on 74 crystals, 83 quadrupole couplings of various elements lay typically 10% from the measured ones, and within 25% four times in five, though small ones can be far off."}, "notes": ["The gradients are for atoms at rest. Vzz is the tensor's principal value of largest size. A coupling is the size of eQVzz/h, for the isotope's tabulated quadrupole moment Q (Stone, IAEA, INDC(NDS)-0833, 2021). A site's number counts its element's sites in the structure's order.", "Spin–orbit coupling is left out, which can move the gradients at and beside In. In our tests it moved some heavy elements' by next to nothing, and Bi's in Bi₂Se₃ by over half."], "caution": "Some of these results are doubtful; see the notes after them.", "structure": {"origin_choice": 2, "cell": {"a": 4.711, "c": 11.489}, "sites": [["Ba", "2c", 0.25, 0.25, 0.2439], ["Zn", "2a", 0.75, 0.25, 0], ["Zn", "2c", 0.25, 0.25, 0.6363], ["In", "2b", 0.75, 0.25, 0.5], ["In", "2c", 0.25, 0.25, 0.8752]], "relaxed_in": "r²SCAN", "starting_structure": "a calculated one from the Open Quantum Materials Database"}, "values": {"sites": {"Ba": {"Vzz_1e21_V_per_m2": 3.68, "asymmetry": 0.0, "isotope": "137Ba", "quadrupole_coupling_size_MHz": 21.0, "highest_NQR_line_MHz": 10.5}, "Zn1": {"Vzz_1e21_V_per_m2": -2.22, "asymmetry": 0.0, "isotope": "67Zn", "quadrupole_coupling_size_MHz": 6.56, "highest_NQR_line_MHz": 1.97}, "Zn2": {"Vzz_1e21_V_per_m2": -0.34, "asymmetry": 0.0, "isotope": "67Zn", "quadrupole_coupling_size_MHz": 1.0, "highest_NQR_line_MHz": 0.301}, "In1": {"Vzz_1e21_V_per_m2": -8.59, "asymmetry": 0.0, "Vzz_axis": "along c", "isotope": "115In", "quadrupole_coupling_size_MHz": 160, "highest_NQR_line_MHz": 26.7}, "In2": {"Vzz_1e21_V_per_m2": 1.59, "asymmetry": 0.0, "Vzz_axis": "along c (towards a neighbouring Zn)", "isotope": "115In", "quadrupole_coupling_size_MHz": 29.7, "highest_NQR_line_MHz": 4.95}}}, "ground_state": {"method": "r²SCAN", "program": "dft", "energy_above_hull_meV_per_atom": 49, "magnetic_order": "none"}, "notes_on_the_results": {"notes": ["By Löwdin's projections, In1's p orbital along the axis of Vzz holds 0.95 electrons, and the two across it 0.75 each on average; In2's p orbital along the axis of Vzz holds 0.95 electrons, and the two across it 0.96 each on average. These counts move charge from anions to cations, so they compare only between sites with like neighbours, and to about 0.03 electron. In our tests such counts followed large changes of a gradient, but not always those of about 10%.", "At Ba, Zn1 and Zn2, a coarser mesh of k-points may change the gradient by up to a quarter, or by 0.04 × 10²¹ V/m² where it is small.", "The remaining notes are on the crystal's structure and ground state.", "Another structure of this formula, one from OQMD in space group I4/mmm, lies 13 meV per atom below the crystal."]}, "run_times": {"this_property": ["r²SCAN single point with electric field gradients, 2 runs (10 atoms): 10 s (726 k-points) and 18 s (1,568 k-points) on 16 vCPUs (AMD EPYC).", "r²SCAN single point (10 atoms, 384 k-points): 27 s on 4 vCPUs (AMD EPYC).", "Together these used 9.3 vCPU-minutes."]}}